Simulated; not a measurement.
{"formula": "Y3Ru2Ge", "space_group": "P4/mmm", "property": "relaxed structure and formation energy", "method": {"name": "r²SCAN", "program": "dft", "known_error": "On alloys and other crystals with few anions or none in our tests, it missed measured formation enthalpies by 0.05 eV per atom and volumes by 1.5% on average. Its competing phases and elements may have used any of our builds. Put on one zero, their energies agreed within 0.13 meV per atom in nine of ten, but about one magnetic run in fifty ended in another state."}, "notes": ["The hull is built from a list of measured and predicted phases of these elements, in the same method. Most of those were relaxed by a learned potential and then loosely by DFT, which in a few left the potential's cell as it was.", "In our tests the cohesive energies of 22 transition metals missed by 0.4 eV per atom on average, and a compound carries its elements' errors in proportion.", "The states at the Fermi level are averaged over about 0.1 eV.", "A label such as Y1 counts that element's sites, in the structure's order.", "The formation energy is relative to hcp Y (ferromagnetic in r²SCAN, unlike the real metal; the moments lower that metal by about 40 meV per Y atom), hcp Ru and diamond Ge.", "Our list of phases has no other structure of this formula, so none was compared."], "structure": {"cell": {"a": 3.498, "c": 10.065}, "sites": [["Y", "1a", 0, 0, 0], ["Y", "2g", 0, 0, 0.3234], ["Ru", "2h", 0.5, 0.5, 0.1676], ["Ge", "1d", 0.5, 0.5, 0.5]], "relaxed_in": "r²SCAN", "before_relaxation": {"source": "a guess, made by putting other elements into a known structure and scaling its cell", "space_group": "P4/mmm", "cell": {"a": 3.384, "c": 10.82}, "sites": [["Y", "1a", 0, 0, 0], ["Y", "2g", 0, 0, 0.2906], ["Ru", "2h", 0.5, 0.5, 0.1539], ["Ge", "1d", 0.5, 0.5, 0.5]]}}, "values": {"formation_energy_eV_per_atom": -0.489, "energy_above_hull_meV_per_atom": 101, "cohesive_energy_eV_per_atom": 5.29, "band_gap_eV": 0.0, "states_at_fermi_level_per_eV_per_atom": 0.39, "unenhanced_sommerfeld_coefficient_mJ_per_K2_per_mol_of_atoms": 0.91, "density_g_per_cm3": 7.3, "volume_Å3_per_atom": 20.53, "magnetic_order": "none", "dimensions_of_bonding": 3, "is_polar": false, "nearest_neighbours_Å": {"Y–Ru": 2.93, "Y–Ge": 3.05}, "neighbours": {"Y1": "8 Ru at 2.99 Å and 6 Y (2 at 3.25 and 4 at 3.50 Å)", "Y2": "4 Ru at 2.93 Å, 4 Ge at 3.05 Å and 6 Y (1 at 3.25, 4 at 3.50 and 1 at 3.56 Å)", "Ru": "8 Y (4 at 2.93 and 4 at 2.99 Å), 1 Ge at 3.35 Å and 1 Ru at 3.37 Å", "Ge": "8 Y at 3.05 Å and 2 Ru at 3.35 Å"}, "shortest_distances_of_other_pairs_Å": {"Ge–Ge": 3.5}, "lowest_mixture_of_other_formulas": [{"formula": "Y4Ge3", "space_group": "I-43d", "share_of_atoms": 0.389, "formation_energy_eV_per_atom": -1.013, "structure_is_by_analogy": true}, {"formula": "YRu2", "space_group": "P6_3/mmc", "share_of_atoms": 0.333, "formation_energy_eV_per_atom": -0.314, "structure_is_from": "the Materials Project"}, {"formula": "Y3Ru2", "space_group": "I4/mmm", "share_of_atoms": 0.278, "formation_energy_eV_per_atom": -0.331, "structure_is_by_analogy": true}], "energy_above_that_mixture_meV_per_atom": 101}, "notes_on_the_results": {"notes": ["DFT reaches this structure both by itself and after a learned potential has taken the relaxation's first steps. No distortion of lower symmetry was looked for, except any that an order of spins or orbitals brings, so the crystal may be unstable against one.", "No lower state came from starting with parallel or opposed spins."]}, "run_times": {"relaxation_and_ground_state": ["The learned potential PET-MAD, first guess at the structure, which DFT may not use (6 atoms): 12 s on 4 vCPUs (AMD EPYC).", "r²SCAN single point, 12 runs: from 6 s (6 atoms, 256 k-points, light settings) to 20 s (12 atoms, 128 k-points, spin-polarised, light settings) on 4 vCPUs (AMD EPYC), summing to 2.3 min.", "r²SCAN relaxation, 3 runs (6 atoms): from 7 s (128 k-points, 2 steps) to 15 s (324 k-points, 5 steps) on 4 vCPUs (AMD EPYC), summing to 34 s.", "r²SCAN relaxation (6 atoms, 726 k-points, 5 steps): 11 s on 16 vCPUs (AMD EPYC).", "r²SCAN single point with band energies (6 atoms, 384 k-points, bands at 186 k-points): 10 s on 4 vCPUs (AMD EPYC).", "Together these used 16 vCPU-minutes."]}}